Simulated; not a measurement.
{"material": "amorphous Y₁O₀.₉₁N₀.₃₉ on 4H-SiC", "family": "amorphous insulators on GaN and silicon carbide", "design": {"channel": "4H-SiC", "host": "Y", "guest": null, "share": 0.5, "nitrogen": 0.3}, "what": "one cell of amorphous Y₁O₀.₉₁N₀.₃₉", "formula": "Y43N17O39", "method": "Quenched from the melt with the learned potential PET-MAD, which also gave the vibrations, and relaxed with its cell in r²SCAN (our DFT code). The gap with vibrations is from one snapshot, so its difference from the gap at rest is noisy. A gap is at Γ. It passes over one filled level for every 20 anions, and up to as many empty ones that are spread over fewer than ten atoms. The optical permittivity is from r²SCAN in VASP.", "check_against_measurements": {"summary": "Barriers for holes were compared with 18 photoemission values from three groups, mostly of simple oxides on GaN. A change of insulator within one group's values was 0.63 eV off, against 1.03 eV for predicting no change, but among the metal oxides alone it was hardly better than predicting no change. Barriers for electrons failed the same check (1.6 eV off, no better than no change), and oxynitrides, the interface's own dipole and the other properties are unchecked.", "properties": {"barrier for holes": {"bar": "missed, with an error in a change of 0.63 eV, where 0.5 was allowed and predicting no change gives 1.03", "least_change_taken_as_resolved": "0.65 eV"}}, "failed": {"barrier for electrons": "an error in a change of 1.63 eV, against a bar of 0.50 and 1.60 for predicting no change"}}, "known_limit": "Against 12 measured cases on GaN and SiC, ten of this method's conduction edges were within about 0.8 eV, as often high as low. MgO's was about 3 eV too low, and that of an oxide of Al and Ti 1.5 eV too high. So a change in the barrier for electrons between insulators was no better than predicting none.", "caveats": ["By our own rule, a cell is partly crystallised if its cations' strongest Bragg peak is over half a perfect crystal's. Glassy ones have 0.15 to 0.4 of it, and some lie between.", "The hybrid's gaps of these glasses can miss those of real films by about 2 eV either way. Silica's is 9.9 eV against a measured 8.9 (Afanas'ev and Stesmans, 2000), and MgO's barriers on GaN are 2.3 eV for holes and 0.1 for electrons, against a measured 1.2 and 2.8 (Supardan and colleagues, 2019)."], "quench_ps": 13.8, "partly_crystallised": false, "density_g_cm3": 4.845, "optical_permittivity_zz": 4.606, "gap_ev": {"r2scan": 2.483, "hse06": 3.217, "dielectric_dependent_pbe0": 3.691, "dielectric_dependent_pbe0_with_vibrations": 3.455}, "cations": {"Y": {"anions_around": 5.419, "median_bond_angstrom": 2.292}}, "largest_force_left_ev_angstrom": 0.043, "structure_from_learned_potential": {"lattice_angstrom": [[11.717, 0.0, 0.0], [0.0, 11.717, 0.0], [0.0, 0.0, 11.717]], "sites_fractional": [["O", 0.0186, 0.63, 0.8212], ["Y", 0.094, 0.2554, 0.7614], ["Y", 0.3489, 0.9839, 0.2619], ["Y", 0.7287, 0.2788, 0.6293], ["O", 0.5651, 0.2088, 0.0112], ["O", 0.9544, 0.0596, 0.3285], ["Y", 0.397, 0.1954, 0.0901], ["Y", 0.0731, 0.0204, 0.4751], ["Y", 0.351, 0.5266, 0.501], ["Y", 0.6446, 0.6947, 0.9768], ["O", 0.9192, 0.8602, 0.772], ["N", 0.9126, 0.9213, 0.5432], ["Y", 0.4352, 0.7088, 0.2081], ["Y", 0.9325, 0.2003, 0.9958], ["O", 0.5724, 0.2027, 0.7305], ["O", 0.7056, 0.988, 0.746], ["O", 0.7041, 0.6972, 0.7929], ["O", 0.771, 0.5364, 0.9886], ["Y", 0.7809, 0.0067, 0.419], ["N", 0.2567, 0.2315, 0.8674], ["Y", 0.3994, 0.2964, 0.752], ["Y", 0.6988, 0.9123, 0.1517], ["O", 0.8336, 0.1955, 0.7494], ["O", 0.424, 0.9128, 0.7051], ["N", 0.796, 0.7831, 0.0509], ["Y", 0.1794, 0.3451, 0.0125], ["O", 0.0204, 0.3487, 0.9134], ["Y", 0.757, 0.8213, 0.6672], ["O", 0.0848, 0.1092, 0.6458], ["Y", 0.8984, 0.9043, 0.9517], ["N", 0.1174, 0.1896, 0.0885], ["O", 0.2748, 0.5957, 0.337], ["Y", 0.8488, 0.5226, 0.5834], ["O", 0.4462, 0.3702, 0.4241], ["Y", 0.8806, 0.73, 0.4088], ["N", 0.5017, 0.4391, 0.8491], ["N", 0.4006, 0.1651, 0.2903], ["Y", 0.4064, 0.8617, 0.9729], ["O", 0.0139, 0.0787, 0.873], ["Y", 0.5551, 0.7399, 0.4627], ["N", 0.3406, 0.0139, 0.0685], ["Y", 0.1034, 0.5614, 0.2678], ["Y", 0.5886, 0.5676, 0.7356], ["O", 0.2299, 0.8656, 0.8384], ["Y", 0.6858, 0.1363, 0.8714], ["N", 0.0611, 0.8751, 0.0489], ["Y", 0.39, 0.5493, 0.9605], ["O", 0.4758, 0.6381, 0.602], ["O", 0.8192, 0.8644, 0.296], ["Y", 0.9163, 0.0377, 0.7088], ["O", 0.136, 0.1944, 0.4287], ["N", 0.5424, 0.8218, 0.0947], ["Y", 0.481, 0.4471, 0.2469], ["N", 0.2596, 0.3795, 0.61], ["O", 0.5333, 0.5587, 0.0881], ["N", 0.2292, 0.6598, 0.5921], ["O", 0.8816, 0.2613, 0.177], ["N", 0.7876, 0.049, 0.0224], ["N", 0.4058, 0.825, 0.3595], ["Y", 0.6262, 0.4022, 0.9967], ["N", 0.9943, 0.4137, 0.6781], ["N", 0.6363, 0.343, 0.2301], ["O", 0.7352, 0.6742, 0.5273], ["O", 0.8699, 0.5887, 0.2775], ["O", 0.6669, 0.0709, 0.272], ["Y", 0.5686, 0.2161, 0.3633], ["Y", 0.031, 0.337, 0.5024], ["Y", 0.8864, 0.6311, 0.0985], ["Y", 0.0161, 0.9004, 0.2304], ["N", 0.0348, 0.3979, 0.325], ["Y", 0.3494, 0.7364, 0.7225], ["Y", 0.2645, 0.0084, 0.6998], ["O", 0.7726, 0.2952, 0.9528], ["Y", 0.0455, 0.2146, 0.259], ["O", 0.0712, 0.5772, 0.082], ["Y", 0.7136, 0.1895, 0.1382], ["O", 0.741, 0.4541, 0.7177], ["Y", 0.1672, 0.0312, 0.9866], ["Y", 0.5534, 0.0336, 0.6306], ["O", 0.3124, 0.7154, 0.056], ["Y", 0.83, 0.4045, 0.2984], ["N", 0.8314, 0.3626, 0.4822], ["O", 0.1751, 0.9459, 0.3283], ["O", 0.9754, 0.6566, 0.5554], ["O", 0.5226, 0.6026, 0.3401], ["O", 0.644, 0.8988, 0.5238], ["O", 0.1806, 0.8974, 0.5775], ["Y", 0.0493, 0.7793, 0.6638], ["O", 0.349, 0.3922, 0.0939], ["O", 0.4776, 0.696, 0.8634], ["O", 0.0565, 0.7404, 0.325], ["Y", 0.312, 0.2399, 0.4677], ["Y", 0.1425, 0.7127, 0.9602], ["Y", 0.2299, 0.7749, 0.4248], ["O", 0.6654, 0.1423, 0.5105], ["Y", 0.1493, 0.5287, 0.7027], ["O", 0.2546, 0.5987, 0.843], ["O", 0.376, 0.1328, 0.6065], ["Y", 0.8947, 0.4681, 0.8461]]}, "structure_after_r2scan": {"lattice_angstrom": [[11.681, 0.167, 0.267], [0.167, 11.667, -0.249], [0.267, -0.249, 11.796]], "sites_fractional": [["O", 0.0575, 0.7171, 0.8224], ["Y", 0.1163, 0.2787, 0.7447], ["Y", 0.3458, 0.9801, 0.2662], ["Y", 0.7249, 0.2762, 0.6101], ["O", 0.5545, 0.2032, 0.0151], ["O", 0.9609, 0.06, 0.3253], ["Y", 0.3839, 0.2006, 0.1077], ["Y", 0.0708, 0.0354, 0.4754], ["Y", 0.3417, 0.5224, 0.5258], ["Y", 0.6756, 0.695, 0.9493], ["O", 0.8991, 0.8753, 0.76], ["N", 0.9108, 0.9522, 0.5476], ["Y", 0.4722, 0.7136, 0.2043], ["Y", 0.9387, 0.1813, 0.0041], ["O", 0.572, 0.2012, 0.7279], ["O", 0.6608, 0.9758, 0.7519], ["O", 0.7205, 0.6753, 0.7566], ["O", 0.7624, 0.5196, 0.969], ["Y", 0.7851, 0.0043, 0.4114], ["N", 0.2575, 0.2375, 0.8693], ["Y", 0.4032, 0.2966, 0.7623], ["Y", 0.7265, 0.899, 0.1435], ["O", 0.8224, 0.2053, 0.7467], ["O", 0.4205, 0.8934, 0.6469], ["N", 0.8271, 0.7592, 0.0333], ["Y", 0.1659, 0.348, 0.0106], ["O", 0.0106, 0.3308, 0.911], ["Y", 0.7545, 0.8348, 0.6529], ["O", 0.0994, 0.1144, 0.6543], ["Y", 0.9287, 0.8875, 0.9396], ["N", 0.1185, 0.1934, 0.0929], ["O", 0.2937, 0.5719, 0.3516], ["Y", 0.8232, 0.5512, 0.6145], ["O", 0.4408, 0.3651, 0.4404], ["Y", 0.8804, 0.6985, 0.3837], ["N", 0.4947, 0.4338, 0.8695], ["N", 0.3824, 0.1644, 0.3029], ["Y", 0.4269, 0.8643, 0.9808], ["O", 0.0237, 0.0572, 0.878], ["Y", 0.5459, 0.7462, 0.4748], ["N", 0.35, 0.018, 0.079], ["Y", 0.1465, 0.5441, 0.2431], ["Y", 0.5693, 0.5581, 0.7479], ["O", 0.2737, 0.8904, 0.8493], ["Y", 0.6735, 0.1289, 0.8683], ["N", 0.0808, 0.8876, 0.0553], ["Y", 0.3815, 0.5487, 0.981], ["O", 0.4723, 0.626, 0.6106], ["O", 0.838, 0.8535, 0.2927], ["Y", 0.9301, 0.052, 0.7174], ["O", 0.1141, 0.2226, 0.4439], ["N", 0.5732, 0.8149, 0.083], ["Y", 0.4666, 0.4589, 0.272], ["N", 0.2524, 0.3837, 0.6347], ["O", 0.5197, 0.5451, 0.1048], ["N", 0.2204, 0.6652, 0.6028], ["O", 0.8728, 0.2545, 0.1838], ["N", 0.7949, 0.0328, 0.014], ["N", 0.4062, 0.8224, 0.3585], ["Y", 0.6138, 0.3965, 0.014], ["N", 0.9829, 0.4363, 0.693], ["N", 0.62, 0.3349, 0.2322], ["O", 0.733, 0.6833, 0.5105], ["O", 0.835, 0.5798, 0.2469], ["O", 0.6686, 0.06, 0.2648], ["Y", 0.5551, 0.21, 0.3601], ["Y", 0.0211, 0.389, 0.4963], ["Y", 0.8975, 0.595, 0.0767], ["Y", 0.0267, 0.8917, 0.2348], ["N", 0.0305, 0.418, 0.3093], ["Y", 0.3503, 0.7408, 0.729], ["Y", 0.2658, 0.0057, 0.6919], ["O", 0.7671, 0.2769, 0.965], ["Y", 0.0392, 0.224, 0.2641], ["O", 0.0922, 0.5679, 0.0623], ["Y", 0.7081, 0.1787, 0.134], ["O", 0.7125, 0.4346, 0.7129], ["Y", 0.1837, 0.0331, 0.9863], ["Y", 0.5467, 0.0351, 0.6194], ["O", 0.3319, 0.7265, 0.0709], ["Y", 0.8087, 0.4061, 0.2989], ["N", 0.8279, 0.388, 0.485], ["O", 0.1756, 0.938, 0.3357], ["O", 0.9612, 0.6607, 0.5516], ["O", 0.5421, 0.609, 0.3428], ["O", 0.6492, 0.9044, 0.5119], ["O", 0.1735, 0.9021, 0.5702], ["Y", 0.0426, 0.7905, 0.649], ["O", 0.3125, 0.4116, 0.1172], ["O", 0.4883, 0.6997, 0.863], ["O", 0.0706, 0.7174, 0.3104], ["Y", 0.2994, 0.2429, 0.4802], ["Y", 0.1607, 0.726, 0.9752], ["Y", 0.2331, 0.7695, 0.4229], ["O", 0.6575, 0.144, 0.498], ["Y", 0.1348, 0.5552, 0.7293], ["O", 0.2656, 0.6033, 0.8505], ["O", 0.3709, 0.1358, 0.6093], ["Y", 0.8508, 0.3902, 0.8353]]}, "run_times": ["r²SCAN and HSE06 on the channel's crystal in our DFT code (8 atoms): 8 s on 16 vCPUs (Intel Xeon).", "melt, quench and vibrations of the glass with PET-MAD, 6 runs (99 atoms): 997 to 1,136 s each on 4 vCPUs (Intel Xeon).", "r²SCAN relaxation of the glass in our DFT code, 6 runs (99 atoms): 90 to 743 s each on 16 vCPUs (AMD EPYC).", "levels of the glass in our DFT code, once with HSE06 and twice with dielectric-dependent PBE0, 6 runs (99 atoms): 201 to 365 s each on 16 vCPUs (AMD EPYC).", "melt and quench of the insulator on the channel with PET-MAD, 10 runs (273 atoms): 722 to 1,572 s each on 16 vCPUs (AMD EPYC, Intel Xeon).", "r²SCAN relaxation of the stack in our DFT code, 10 runs (369 atoms): 223 to 718 s each on 16 vCPUs (AMD EPYC, Intel Xeon)."]}